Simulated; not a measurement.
{"formula": "V3Al2", "space_group": "C2/c", "property": "optical response and colour of a metal", "method": {"name": "r²SCAN", "program": "dft", "known_error": "In our tests on 21 metals, its reflectance near 633 nm missed the measured one by 4 percentage points in the median, but by 19 to 28 in copper, TiN and AuAl₂, and in an earlier test by 38 in VN."}, "notes": ["The spectrum is that of independent particles, without local fields or spin–orbit coupling. The free electrons' damping isn't calculated, but taken as 0.1 eV. The transitions between bands are smeared by 0.1 eV, and their lifetimes, which would smooth peaks and dips, are left out.", "A reflectance is a flat surface's at normal incidence, and the colour is that of its mirror reflection in daylight. They and ε are means over polarisations. The film is free-standing and has that mean ε, and the sunlight is AM1.5G. The sphere is far smaller than the wavelength, and a value for a range is a mean over photon energy.", "The lowest plasmon is taken as the first energy at which ε₁ rises through zero with an ε₂ under 2, or under 5 if that zero is sharp. The strongest peak of energy loss can lie far higher. Over 8 eV ε₁ often grazes zero, so the plasmon can be many eV wide, and another zero could have counted. Its energy hasn't been tested against measurement."], "values": {"unscreened_plasma_energy_of_free_electrons_eV": 2.58, "least_unscreened_plasma_energy_over_polarisations_eV": 2.27, "polarisation_of_plasmon_and_onset": "in the direction in which the crystal conducts best", "lowest_plasmon_eV": 18.63, "interband_onset_eV": null, "reflectance_percent": {"450 nm": 55, "550 nm": 57, "633 nm": 58, "650 nm": 57}, "permittivity_at_633_nm": {"ε1": 2.8, "ε2": 27}, "interband_ε2": {"0.5 eV": 66, "0.75 eV": 49, "1 eV": 40, "1.25 eV": 36, "1.5 eV": 31, "2 eV": 27, "3 eV": 18, "5 eV": 7.1}, "colour_CIELAB": {"L*": 80, "a*": 0, "b*": 1, "C*": 1}, "sunlight_absorbed_by_an_opaque_piece_percent": 41, "daylight_through_a_10_nm_film_percent": 17, "width_of_hyperbolic_range_eV": 0.0, "absorption_of_a_small_sphere_in_water_um2_per_um3": {"400 to 700 nm": 12, "700 to 1350 nm": 3.9}, "mean_interband_ε2_from_800_to_2500_nm": 42}, "structure": {"cell": {"a": 9.234, "b": 4.912, "c": 6.616, "beta": 111.62}, "sites": [["V", "4e", 0, 0.1352, 0.25], ["V", "8f", 0.0995, 0.3616, 0.9536], ["Al", "8f", 0.1967, 0.1585, 0.6485]], "relaxed_in": "r²SCAN", "starting_structure": "a calculated one from the Alexandria database"}, "ground_state": {"method": "r²SCAN", "program": "dft", "energy_above_hull_meV_per_atom": 133, "magnetic_order": "none"}, "notes_on_the_results": {"notes": ["The free electrons' plasma energy is 2.58 eV (2.8 along b, 2.6 at 49° from c and 2.3 at 28° from a). The plasmon is given for light polarised in the direction in which the crystal conducts best. That polarisation's ε₁ first rises through zero at 0.75 eV, but with an ε₂ of 46 that is too damped to count as a plasmon. The lowest zero that is sharp, or has little loss, is the plasmon at 18.63 eV.", "Up to 8 eV, the mean ε₂ of the transitions between bands has a local peak of 8.9 at 7.5 eV. For light polarised in the direction in which the crystal conducts best, the ε₂ of the transitions between bands is already over 1 at 0.3 eV, the lowest energy that is looked at, so no onset is given. A clear window, in which it stays under 1 just above the plasmon, is looked for only where the plasmon lies under 5 eV.", "At 633 nm, by axis, ε is −1.2 + 26i along b, −0.30 + 26i at 16° from c and 10 + 29i at 38° from a. Depending on the polarisation, the reflectance runs from 55 to 59%, a contrast of 3 points by the unrounded values.", "The absorption of a small sphere of it in water has no strong, clear peak between 0.5 and 5 eV, but rises to 67 μm² per μm³ by 5 eV. The sphere's plasmon needs ε₁ near −3.5 and a small ε₂.", "From 4.85 eV to 6.91 eV, ε₁ is negative for one polarisation and positive for another, and that is the widest of several such stretches. But to count as hyperbolic it has to be larger in size than ε₂ in both, and no such range is 0.05 eV wide. Within that stretch it comes nearest at 6.10 eV, where ε is −1.6 + 6.1i at 42° from a and 1.9 + 7.3i along b."]}, "run_times": {"this_property": ["r²SCAN single point with independent-particle optics (10 atoms, 486 k-points, 120 bands, k·p interpolation between the k-points): 41 s on 16 vCPUs (AMD EPYC)."]}}